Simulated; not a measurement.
{"formula": "V3N2", "space_group": "R-3c", "property": "relaxed structure and formation energy", "method": {"name": "r²SCAN", "program": "dft", "known_error": "On compounds other than oxides and halides in our tests, it missed measured formation enthalpies by 0.06 eV per atom and volumes by 1.6% on average. Its competing phases and elements may have used any of our builds. Put on one zero, their energies agreed within 0.13 meV per atom in nine of ten, but about one magnetic run in fifty ended in another state."}, "notes": ["A learned potential took the relaxation's first steps, and DFT finished it. No distortion of lower symmetry was looked for, except any that an order of spins or orbitals brings, so the crystal may be unstable against one.", "The hull is built from a list of measured and predicted phases of these elements, in the same method. Most of those were relaxed by a learned potential and then loosely by DFT, which in a few left the potential's cell as it was.", "In our tests the cohesive energies of 22 transition metals missed by 0.4 eV per atom on average, and a compound carries its elements' errors in proportion.", "The states at the Fermi level are averaged over about 0.1 eV.", "The formation energy is relative to bcc V and N₂ molecules."], "structure": {"cell": {"a": 4.858, "c": 14.26}, "sites": [["V", "18e", 0.3228, 0, 0.25], ["N", "12c", 0, 0, 0.1584]], "relaxed_in": "r²SCAN", "before_relaxation": {"source": "a calculated one, made by putting other elements into a structure from the Materials Project or the Crystallography Open Database and relaxing it with the learned potential PET-OMat", "space_group": "R-3c", "cell": {"a": 4.924, "c": 14.106}, "sites": [["V", "18e", 0.3254, 0, 0.25], ["N", "12c", 0, 0, 0.1593]]}}, "values": {"formation_energy_eV_per_atom": -1.151, "energy_above_hull_meV_per_atom": 47, "cohesive_energy_eV_per_atom": 5.87, "band_gap_eV": 0.0, "states_at_fermi_level_per_eV_per_atom": 0.7, "unenhanced_sommerfeld_coefficient_mJ_per_K2_per_mol_of_atoms": 1.64, "density_g_per_cm3": 6.18, "volume_Å3_per_atom": 9.71, "magnetic_order": "none", "list_of_orders": [{"order": "parallel spins", "energy_meV_per_magnetic_atom": -0.3}, {"order": "no moments", "energy_meV_per_magnetic_atom": 0}], "dimensions_of_bonding": 3, "is_polar": false, "nearest_neighbours_Å": {"V–N": 1.96}, "neighbours": {"V": "4 N (2 at 1.96 and 2 at 2.04 Å) and 12 V (2 at 2.72, 6 at 2.85 and 4 at 2.89 Å)", "N": "6 V (3 at 1.96 and 3 at 2.04 Å)"}, "lowest_mixture_of_other_formulas": [{"formula": "V2N", "space_group": "P-31m", "share_of_atoms": 0.6, "formation_energy_eV_per_atom": -1.094, "structure_is_from": "the Materials Project"}, {"formula": "VN", "space_group": "P-6m2", "share_of_atoms": 0.4, "formation_energy_eV_per_atom": -1.355, "structure_is_from": "the Materials Project"}], "energy_above_that_mixture_meV_per_atom": 47}, "notes_on_the_results": {"notes": ["Through its 4 N, V shares edges with 4 V, and corners with 12 V (V–N–V 92 to 173°).", "Learned potentials relaxed some other structures of this formula and put them higher, and DFT didn't calculate them. The nearest are in space groups I4/mmm and Ia-3, and are estimated to lie about 75 and 115 meV per atom higher.", "The relaxed crystal is itself among the listed phases, one built by analogy with a form of Cr₃N₂.", "This is the lowest state found from seven collinear starts. The list's distances and energies, per V, are from rougher runs with fewer k-points, on the structure relaxed from parallel spins. With the two compared states relaxed and with the full k-points, the lowest of them loses its moments."]}, "run_times": {"relaxation_and_ground_state": ["r²SCAN single point, 9 runs (10 atoms): from 5 s (392 k-points, light settings) to 27 s (7×7×7 k-mesh, spin-polarised, light settings) on 4 vCPUs (AMD EPYC), summing to 86 s.", "r²SCAN single point, 6 runs (spin-polarised): from 7 s (20 atoms, 196 k-points, light settings) to 24 s (20 atoms, 216 k-points, light settings) on 16 vCPUs (AMD EPYC), summing to 71 s.", "r²SCAN relaxation (10 atoms, 432 k-points, 6 steps): 6 s on 16 vCPUs (AMD EPYC).", "r²SCAN single point with band energies (10 atoms, 448 k-points, bands at 278 k-points): 7 s on 16 vCPUs (AMD EPYC).", "Together these used 28 vCPU-minutes."]}}